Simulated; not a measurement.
{"material": "amorphous SiO₂/largely crystalline HfO₂ with an oxide layer of 75% Sr and 25% Sc", "family": "dipole layers between amorphous silica and largely crystalline hafnia", "design": {"dopant": "Sc", "codopant": "Sr", "share": 75}, "added_cations_1e14_per_cm2": {"Sc": 1.81, "Sr": 5.44}, "method": "Learned potentials made this structure. NEP89 quenched the two films, and PET-MAD relaxed them, and then, with every mass set to 25 u, melted the middle of the stack at 5000 K, held it at 3200 K for 4.5 ps, cooled it to 1400 K in 9 ps and then to 100 K, and relaxed it. r²SCAN at 500 eV (PAW, Γ point, dipole correction) then relaxed it for up to 12 steps, towards 0.12 eV/Å. Atoms tagged 0 stayed where the potentials put them, and those tagged 2 moved as one body. The undoped stacks' and crystalline oxides' values were calculated beforehand in the DFT code, with the same PAW files. A threshold shift is the vacuum step of a blank, which is the same stack with a layer of HfO₂, less this stack's.", "check_against_measurements": "This method missed its check: for six elements, differences between mean shifts were 0.32 V off, where 0.25 was allowed and predicting no change gives 0.44. That supports a large change's direction, and not its size. The other quantities are unchecked. Measured with Sc alone, in other stacks: −0.05 V for a whole film of its oxide, with fixed charge taken out (Adachi et al., ECS Transactions 11(4), 157, 2007). Measured with Sr alone, in other stacks: the most negative of five caps of unknown dose (Kirsch et al., Applied Physics Letters, 2008), whose shifts were 0.25 to 0.6 V in size (Sivasubramani et al., VLSI Symposium 2007).", "limits": "There is no silicon channel, gate metal or fixed charge, and the layer was put at the interface by hand. The potentials have no explicit long-range electrostatics. PET-MAD's energies favour large dipoles more than r²SCAN's do, so it probably exaggerates differences between layers. The slab's free faces can set its gap. The melt's height is fixed by an assumed volume for each oxide, which the added thickness mostly repeats.", "note": "This is one small glass. Its step scatters from glass to glass by 0.6 to 1.2 V, depending on the layer, so only the mean of many is a prediction. A state's shares are as the DFT code divides it among the atoms, and another division would give other shares.", "zero_of_the_shifts": "The blank only adds HfO₂ to HfO₂, which should shift nothing, yet its vacuum step lies 0.26 ± 0.05 V from that of the stack with no layer, for an unknown cause. So the zero of these shifts is unsure by about that much, and those from the blank were mostly more negative than the measured ones.", "threshold_shift_of_all_cells_V": {"mean": -0.955, "standard_error": 0.077, "cells": 127, "mean_from_the_stack_with_no_layer": -0.691}, "r2SCAN": {"vacuum_step_hafnia_less_silica_eV": 1.147, "slab_gap_eV": 2.557, "highest_filled_state_shares": {"O": 0.96, "Si": 0.0, "Hf": 0.04, "Sr": 0.0, "Sc": 0.0}, "lowest_empty_state_shares": {"O": 0.58, "Si": 0.42, "Hf": 0.0, "Sr": 0.01, "Sc": 0.0}, "threshold_shift_V": -2.57, "largest_force_left_eV_per_angstrom": 0.345, "dopants": {"Sc": {"effective_coordination_number": 5.41, "oxygen_bond_angstrom": 2.068, "share_of_its_oxygens_on_Si": 0.09, "share_of_its_oxygens_on_Hf": 0.91}, "Sr": {"effective_coordination_number": 5.3, "oxygen_bond_angstrom": 2.518, "share_of_its_oxygens_on_Si": 0.48, "share_of_its_oxygens_on_Hf": 0.64}}, "Si_O_Si_bridges": 42, "oxygens_on_one_Si": 11, "O_O_bonds": 0}, "structure_from_the_learned_potentials": {"cell_angstrom": [10.5, 10.5, 29.0], "elements": "O O Si O O O O O O Si Si O Si Si Si O O O Si O O O Si O O O Si Si O O Si O O O Si O Si O O Si O O O O O Si O Si O Si Si O O Si Si Si O O O O O Si O O O O Si Si O O O O Hf Hf O Hf O O Hf O Hf O O Hf Hf O Hf O Hf O O O O O O Hf O O O O O Hf O Hf O O Hf Hf O O Hf O O O O O O O O O Hf O O O O Hf O O Hf Hf Hf O O Hf O Hf Hf O O O O O Hf O Sr O O Sr Sr Sc O Sr O Sc O Sr O O Sr O O", "tags": "10000100011111010100010000011110100100011101110110011100100100010010101011121212111122212122221111112211112121212221212212112212111122222222112211111111111111111", "positions_angstrom": [[5.384, 4.713, 10.174], [2.27, 1.735, 8.45], [4.449, 5.534, 6.252], [8.019, 7.15, 5.259], [8.524, 3.012, 6.484], [10.12, 5.602, 10.499], [5.318, 6.712, 5.511], [0.569, 9.319, 8.7], [6.514, 10.289, 7.75], [2.681, 0.698, 9.62], [2.708, 7.112, 12.354], [5.813, 8.645, 9.777], [9.522, 3.38, 14.201], [6.267, 0.188, 12.996], [6.81, 8.898, 8.567], [8.286, 4.184, 14.84], [5.598, 1.404, 5.887], [8.359, 9.037, 9.237], [6.651, 0.181, 6.152], [6.735, 7.722, 7.457], [9.37, 0.597, 7.903], [5.719, 1.66, 12.499], [8.494, 4.187, 7.596], [1.124, 5.967, 8.375], [9.398, 8.479, 6.95], [2.342, 7.92, 7.228], [1.857, 1.486, 6.862], [9.24, 5.286, 11.891], [3.776, 3.199, 11.505], [2.509, 5.59, 11.79], [9.022, 0.277, 13.88], [7.057, 4.287, 8.297], [4.322, 3.196, 14.227], [2.818, 5.676, 6.158], [5.484, 4.293, 8.642], [1.848, 3.377, 13.054], [4.62, 2.615, 6.384], [8.17, 0.663, 5.715], [8.886, 5.684, 7.18], [5.277, 8.196, 11.247], [3.314, 7.106, 13.844], [7.821, 4.908, 11.16], [1.88, 10.378, 6.63], [3.727, 7.827, 11.249], [9.76, 3.954, 12.68], [0.341, 4.711, 9.355], [4.791, 5.529, 7.847], [2.325, 3.986, 11.64], [5.489, 9.48, 12.218], [1.972, 9.331, 7.863], [1.638, 6.504, 6.908], [10.412, 10.298, 13.3], [8.62, 10.009, 15.26], [6.296, 5.266, 11.393], [9.27, 1.555, 6.58], [6.573, 7.714, 5.837], [1.419, 8.05, 12.413], [0.367, 1.914, 6.303], [4.869, 4.063, 5.652], [8.844, 1.868, 14.166], [4.868, 2.918, 7.986], [9.285, 6.987, 6.298], [3.149, 9.836, 8.855], [5.785, 4.419, 12.681], [9.59, 3.572, 8.624], [6.321, 9.27, 5.365], [4.859, 3.041, 12.718], [9.541, 9.507, 8.206], [2.512, 0.738, 11.13], [3.066, 2.214, 6.065], [1.449, 3.823, 10.21], [0.346, 6.641, 5.907], [6.409, 5.043, 18.555], [10.12, 5.052, 18.447], [0.327, 3.253, 15.144], [2.994, 0.74, 22.203], [6.479, 1.068, 20.153], [8.244, 9.832, 21.725], [4.832, 2.374, 19.761], [6.492, 7.427, 23.738], [2.338, 3.194, 15.015], [10.007, 3.458, 19.801], [10.022, 6.319, 20.043], [8.285, 2.415, 19.555], [9.993, 5.988, 22.215], [2.99, 4.614, 23.688], [8.247, 3.323, 23.311], [4.437, 4.026, 18.678], [4.745, 8.575, 23.309], [7.978, 6.462, 18.112], [1.245, 7.104, 21.922], [4.742, 1.858, 21.918], [4.744, 7.106, 21.92], [2.992, 9.864, 23.671], [2.992, 8.858, 19.209], [8.168, 7.86, 19.464], [10.058, 8.708, 19.236], [6.04, 0.058, 14.576], [6.333, 8.816, 19.701], [7.865, 1.303, 17.906], [9.992, 7.426, 23.737], [2.994, 5.987, 22.215], [2.992, 1.692, 20.237], [1.277, 7.808, 19.714], [2.837, 1.362, 15.606], [9.958, 1.016, 20.019], [6.493, 5.99, 22.212], [2.996, 5.296, 18.129], [9.998, 2.173, 23.731], [1.487, 3.956, 18.464], [8.244, 8.578, 23.31], [1.416, 6.678, 18.077], [8.249, 4.582, 21.732], [1.248, 1.858, 21.913], [1.239, 9.83, 21.724], [6.424, 6.362, 20.141], [6.496, 9.87, 23.681], [7.806, 9.082, 17.684], [4.749, 9.831, 21.725], [9.998, 4.616, 23.689], [1.126, 2.184, 19.619], [2.994, 2.17, 23.738], [6.583, 3.507, 19.857], [2.989, 6.333, 20.117], [4.739, 4.58, 21.732], [4.743, 3.323, 23.313], [6.937, 7.264, 15.27], [6.494, 4.617, 23.683], [4.636, 7.71, 19.722], [6.838, 9.082, 15.892], [3.105, 0.043, 17.149], [4.708, 6.572, 18.087], [8.242, 7.107, 21.92], [9.996, 0.739, 22.205], [6.494, 2.176, 23.734], [1.244, 8.574, 23.309], [6.494, 0.741, 22.206], [2.996, 7.424, 23.741], [9.993, 9.868, 23.68], [8.245, 1.858, 21.918], [8.334, 3.994, 18.08], [1.545, 0.959, 18.086], [1.246, 3.322, 23.311], [1.244, 4.578, 21.73], [9.926, 10.372, 17.466], [5.163, 9.537, 16.948], [6.296, 4.752, 16.57], [2.261, 10.123, 13.61], [4.988, 5.746, 14.837], [8.098, 5.743, 16.076], [2.017, 9.288, 16.111], [6.839, 2.477, 15.943], [2.846, 4.894, 16.088], [6.353, 10.445, 18.485], [7.869, 10.441, 12.699], [1.321, 7.019, 15.524], [6.109, 6.859, 11.686], [9.197, 6.584, 12.779], [9.768, 8.534, 11.681], [10.011, 5.743, 16.53], [4.745, 1.25, 18.126]]}, "structure_after_r2SCAN": {"cell_angstrom": [10.5, 10.5, 29.0], "elements": "O O Si O O O O O O Si Si O Si Si Si O O O Si O O O Si O O O Si Si O O Si O O O Si O Si O O Si O O O O O Si O Si O Si Si O O Si Si Si O O O O O Si O O O O Si Si O O O O Hf Hf O Hf O O Hf O Hf O O Hf Hf O Hf O Hf O O O O O O Hf O O O O O Hf O Hf O O Hf Hf O O Hf O O O O O O O O O Hf O O O O Hf O O Hf Hf Hf O O Hf O Hf Hf O O O O O Hf O Sr O O Sr Sr Sc O Sr O Sc O Sr O O Sr O O", "tags": "10000100011111010100010000011110100100011101110110011100100100010010101011121212111122212122221111112211112121212221212212112212111122222222112211111111111111111", "positions_angstrom": [[5.351, 4.708, 10.161], [2.27, 1.735, 8.45], [4.449, 5.534, 6.252], [8.019, 7.15, 5.259], [8.524, 3.012, 6.484], [9.97, 5.479, 10.48], [5.318, 6.712, 5.511], [0.569, 9.319, 8.7], [6.514, 10.289, 7.75], [2.626, 0.682, 9.628], [2.319, 7.229, 11.807], [5.83, 8.61, 9.763], [8.975, 3.076, 13.96], [5.853, 0.18, 12.721], [6.81, 8.898, 8.567], [7.702, 3.886, 14.486], [5.598, 1.404, 5.887], [8.347, 9.024, 9.21], [6.651, 0.181, 6.152], [6.735, 7.722, 7.457], [9.37, 0.597, 7.903], [5.473, 1.708, 12.274], [8.494, 4.187, 7.596], [1.124, 5.967, 8.375], [9.398, 8.479, 6.95], [2.342, 7.92, 7.228], [1.857, 1.486, 6.862], [9.141, 5.114, 11.902], [3.572, 3.228, 11.313], [2.372, 5.61, 11.556], [8.552, -0.016, 13.548], [7.057, 4.287, 8.297], [3.877, 3.073, 14.014], [2.818, 5.676, 6.158], [5.484, 4.293, 8.642], [1.47, 3.47, 12.775], [4.62, 2.615, 6.384], [8.17, 0.663, 5.715], [8.886, 5.684, 7.18], [4.953, 8.213, 11.077], [2.729, 7.514, 13.347], [7.635, 5.314, 11.281], [1.88, 10.378, 6.63], [3.471, 7.778, 10.734], [9.271, 3.58, 12.407], [0.266, 4.714, 9.298], [4.791, 5.529, 7.847], [2.15, 4.02, 11.442], [4.928, 9.55, 11.985], [1.972, 9.331, 7.863], [1.638, 6.504, 6.908], [9.934, 10.035, 12.917], [8.142, 9.56, 14.811], [6.056, 5.359, 11.466], [9.27, 1.555, 6.58], [6.573, 7.714, 5.837], [1.011, 8.051, 11.465], [0.367, 1.914, 6.303], [4.869, 4.063, 5.652], [8.392, 1.536, 13.983], [4.868, 2.918, 7.986], [9.285, 6.987, 6.298], [3.149, 9.836, 8.855], [5.485, 4.43, 12.659], [9.59, 3.572, 8.624], [6.321, 9.27, 5.365], [4.571, 3.042, 12.577], [9.541, 9.507, 8.206], [2.383, 0.737, 11.123], [3.066, 2.214, 6.065], [1.372, 3.781, 10.011], [0.346, 6.641, 5.907], [5.612, 4.982, 18.06], [9.352, 4.986, 18.009], [-0.176, 3.029, 14.832], [2.182, 0.708, 21.693], [5.692, 1.022, 19.649], [7.431, 9.8, 21.214], [4.037, 2.3, 19.26], [5.68, 7.395, 23.228], [1.814, 3.064, 14.718], [9.213, 3.408, 19.327], [9.193, 6.294, 19.564], [7.492, 2.367, 19.071], [9.181, 5.956, 21.704], [2.177, 4.582, 23.178], [7.435, 3.291, 22.801], [3.635, 3.945, 18.165], [3.933, 8.543, 22.798], [7.201, 6.398, 17.619], [0.433, 7.072, 21.412], [3.93, 1.827, 21.407], [3.932, 7.074, 21.41], [2.179, 9.832, 23.161], [2.222, 8.825, 18.643], [7.406, 7.769, 19.01], [9.285, 8.664, 18.787], [5.645, 0.079, 14.3], [5.563, 8.753, 19.232], [7.098, 1.225, 17.422], [9.18, 7.394, 23.227], [2.182, 5.955, 21.704], [2.2, 1.617, 19.725], [0.486, 7.774, 19.239], [2.251, 1.197, 15.211], [9.155, 0.97, 19.505], [5.681, 5.958, 21.701], [2.195, 5.254, 17.704], [9.185, 2.142, 23.221], [0.727, 3.883, 18.014], [7.432, 8.546, 22.799], [0.572, 6.593, 17.632], [7.436, 4.55, 21.221], [0.436, 1.826, 21.402], [0.427, 9.798, 21.214], [5.605, 6.304, 19.629], [5.684, 9.838, 23.17], [7.094, 9.013, 17.27], [3.937, 9.799, 21.215], [9.186, 4.584, 23.178], [0.339, 2.119, 19.128], [2.182, 2.138, 23.228], [5.775, 3.45, 19.352], [2.204, 6.317, 19.612], [3.927, 4.548, 21.222], [3.931, 3.291, 22.802], [6.28, 7.129, 14.807], [5.682, 4.585, 23.172], [3.877, 7.66, 19.217], [6.226, 8.927, 15.494], [2.358, -0.149, 16.802], [3.925, 6.504, 17.569], [7.43, 7.075, 21.41], [9.183, 0.707, 21.694], [5.681, 2.144, 23.224], [0.432, 8.542, 22.799], [5.681, 0.709, 21.696], [2.184, 7.392, 23.23], [9.181, 9.836, 23.169], [7.433, 1.826, 21.408], [7.536, 3.946, 17.605], [0.784, 0.882, 17.608], [0.434, 3.291, 22.8], [0.432, 4.547, 21.219], [9.181, 10.326, 17.038], [4.472, 9.383, 16.457], [5.532, 4.683, 16.067], [1.809, 9.951, 13.35], [4.148, 5.931, 14.604], [7.37, 5.534, 15.624], [1.302, 9.137, 15.705], [6.003, 2.38, 15.543], [2.126, 4.87, 15.658], [5.604, 10.371, 18.008], [7.396, 10.275, 12.338], [0.427, 6.872, 15.033], [5.694, 6.923, 11.75], [9.484, 6.253, 12.962], [9.26, 8.191, 11.531], [9.265, 5.553, 16.083], [3.988, 1.14, 17.645]]}, "run_times": ["melt and quench of 2 cells with the learned potential PET-MAD, 64 runs (161 atoms): 1,983 to 5,101 s each on 4 vCPUs (AMD EPYC, Intel Xeon).", "r²SCAN relaxation, 127 runs (161 atoms): 94 to 748 s each on 16 vCPUs (AMD EPYC, Intel Xeon).", "HSE06 single point, 4 runs (161 atoms): 388 to 964 s each on 16 vCPUs (AMD EPYC, Intel Xeon)."]}